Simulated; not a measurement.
{"formula": "Zr2MnNi9", "space_group": "P4/mmm", "property": "magnetic ground state among collinear orders", "method": {"name": "r²SCAN", "program": "dft", "known_error": "On metals of V to Ni other than oxides and halides in our tests, it told rightly whether a magnet has a net moment or is an antiferromagnet in 82 of 96, made strong magnets' net moments 14% too large on average, and gave moments to 13 of 22 that have no magnetic order. Its competing phases and elements may have used any of our builds. Put on one zero, their energies agreed within 0.13 meV per atom in nine of ten, but about one magnetic run in fifty ended in another state."}, "notes": ["The moments are spins alone, and a site's is that within a sphere whose radius is about 0.4 of its atom's shortest bond.", "A label such as Ni1 counts that element's sites, in the structure's order.", "Moments that are too large can reverse the polarisation's sign, as they do in iron.", "In our tests r²SCAN made most magnetic metals' net moments too large, a few by over half. A weak moment can be several times too large, and even a large one may not be real."], "caution": "Some of these results are doubtful; see the notes after them.", "structure": {"cell": {"a": 3.678, "c": 10.926}, "sites": [["Zr", "2g", 0, 0, 0.3267], ["Mn", "1a", 0, 0, 0], ["Ni", "1c", 0.5, 0.5, 0], ["Ni", "2e", 0, 0.5, 0.5], ["Ni", "2h", 0.5, 0.5, 0.3301], ["Ni", "4i", 0, 0.5, 0.1564]], "relaxed_in": "r²SCAN", "starting_structure": "a calculated one from the Alexandria database"}, "values": {"magnetic_order": "ferromagnetic", "kind_of_order_is_decided_in_this_method": false, "net_moment_μB_per_formula_unit": 5.59, "magnetisation_T": 0.44, "site_moments_μB": {"Zr": -0.05, "Mn": 3.72, "Ni1": 0.64, "Ni2": -0.03, "Ni4": 0.42}, "spin_polarisation_at_fermi_level_percent": -22, "list_of_orders": [{"order": "spins opposed in none of the Mn–Mn pairs at 3.68 Å and all at 10.93 Å", "energy_meV_per_magnetic_atom": -0.2}, {"order": "parallel spins", "energy_meV_per_magnetic_atom": 0}, {"order": "spins opposed in 1/4 of the Mn–Mn pairs at 3.68 Å and none at 10.93 Å", "energy_meV_per_magnetic_atom": 72}, {"order": "spins opposed in all of the Mn–Mn pairs at 3.68 Å and none at 10.93 Å", "energy_meV_per_magnetic_atom": 98}]}, "ground_state": {"method": "r²SCAN", "program": "dft", "energy_above_hull_meV_per_atom": 43}, "notes_on_the_results": {"notes": ["By their coarse meshes of k-points, the list's energies can be several meV off.", "The polarisation is averaged over about 0.1 eV, and is negative since it favours the minority spin.", "The magnetic order is undecided, since the lowest states are too close to rank with confidence. One of them has opposed spins and no net moment, and the values are for another.", "This is the lowest state found from eight collinear starts. The list's distances and energies, per magnetic atom, are from rougher runs with fewer k-points, on the structure relaxed from parallel spins. With the full k-points, and relaxed only where that promised a gain, the best other state lies 1.8 meV per magnetic atom higher. The list leaves out further states, from +100 up. The atoms that count as magnetic here are all of the Mn and 1/9 of the Ni."]}}